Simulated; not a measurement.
{"material": "amorphous SiO₂/largely crystalline HfO₂ with an oxide layer of 75% Lu and 25% Pm", "family": "dipole layers between amorphous silica and largely crystalline hafnia", "design": {"dopant": "Pm", "codopant": "Lu", "share": 75}, "added_cations_1e14_per_cm2": {"Lu": 5.44, "Pm": 1.81}, "method": "Learned potentials made this structure. NEP89 quenched the two films, and PET-MAD relaxed them, and then, with every mass set to 25 u, melted the middle of the stack at 5000 K, held it at 3200 K for 4.5 ps, cooled it to 1400 K in 9 ps and then to 100 K, and relaxed it. r²SCAN in our DFT code at 500 eV (PAW, Γ point, dipole correction) then relaxed it for up to 12 steps, towards 0.12 eV/Å. Atoms tagged 0 stayed where the potentials put them, and those tagged 2 moved as one body. The undoped stacks' and crystalline oxides' values were calculated beforehand in our DFT code, with the same PAW files. A threshold shift is the vacuum step of a blank, which is the same stack with a layer of HfO₂, less this stack's. The learned potential is poor for open 4f shells, so it melted La in place of Pm, and only the DFT relaxation tells the two apart. There Pm is trivalent, with its 4f electrons held in the core, so their levels are left out of the gap.", "check_against_measurements": "This method missed its check: for six elements, differences between mean shifts were 0.32 V off, where 0.25 was allowed and predicting no change gives 0.44. That supports a large change's direction, and not its size. The other quantities are unchecked. No measured shift was compared for Lu. No measured shift was compared for Pm.", "limits": "There is no silicon channel, gate metal or fixed charge, and the layer was put at the interface by hand. The potentials have no explicit long-range electrostatics. PET-MAD's energies favour large dipoles more than r²SCAN's do, so it probably exaggerates differences between layers. The slab's free faces can set its gap. The melt's height is fixed by an assumed volume for each oxide, which the added thickness mostly repeats.", "note": "This is one small glass. Its step scatters from glass to glass by 0.6 to 1.2 V, depending on the layer, so only the mean of many is a prediction. A state's shares are as our DFT code divides it among the atoms, and another division would give other shares.", "caution": "Some of these results are doubtful; see the notes after them.", "zero_of_the_shifts": "The blank only adds HfO₂ to HfO₂, which should shift nothing, yet its vacuum step lies 0.26 ± 0.05 V from that of the stack with no layer, for an unknown cause. So the zero of these shifts is unsure by about that much, and those from the blank were mostly more negative than the measured ones.", "threshold_shift_of_all_cells_V": {"mean": -0.288, "standard_error": 0.068, "cells": 128, "mean_from_the_stack_with_no_layer": -0.024}, "r2SCAN": {"vacuum_step_hafnia_less_silica_eV": -2.087, "slab_gap_eV": 3.747, "highest_filled_state_shares": {"O": 0.93, "Si": 0.03, "Hf": 0.0, "Lu": 0.04, "Pm": 0.0}, "lowest_empty_state_shares": {"O": 0.48, "Si": 0.01, "Hf": 0.47, "Lu": 0.01, "Pm": 0.03}, "threshold_shift_V": 0.692, "largest_force_left_eV_per_angstrom": 0.076, "dopants": {"Lu": {"effective_coordination_number": 4.76, "oxygen_bond_angstrom": 2.167, "share_of_its_oxygens_on_Si": 0.52, "share_of_its_oxygens_on_Hf": 0.62}, "Pm": {"effective_coordination_number": 5.25, "oxygen_bond_angstrom": 2.365, "share_of_its_oxygens_on_Si": 0.5, "share_of_its_oxygens_on_Hf": 0.6}}, "Si_O_Si_bridges": 39, "oxygens_on_one_Si": 18, "O_O_bonds": 0}, "structure_from_the_learned_potentials": {"cell_angstrom": [10.5, 10.5, 29.0], "elements": "O O Si O Si O O O O O Si Si O O O O O O O Si O O Si O O O O O Si O O O O Si O Si O Si O O Si O O O Si O O O Si O Si Si Si Si Si O O O O O O O O O Si Si Si Si O Si O Si O O O Hf O O O O O O O Hf Hf O O O O O Hf Hf O O O O O O Hf Hf O O Hf O Hf O O Hf Hf O Hf Hf O O Hf O Hf O O Hf O O O O O O Hf O Hf O O Hf O O O Hf O Hf Hf O O Hf Hf O O Lu Pm O O Lu O O O O O O Lu O Lu O Lu Pm Lu O", "tags": "11101100100001111100010011001010101110101001101101000000001100000111111121221212111222211121221111211111122112211222122221212222112211121122211211111111111111111111", "positions_angstrom": [[4.437, 0.329, 13.014], [6.691, 1.648, 10.638], [2.256, 0.616, 9.456], [2.556, 7.418, 8.67], [0.303, 2.097, 11.244], [1.149, 1.24, 16.078], [2.048, 0.667, 7.843], [3.734, 3.728, 5.91], [1.81, 9.552, 9.852], [0.396, 8.59, 7.626], [4.088, 7.032, 8.32], [5.14, 9.681, 6.791], [4.251, 5.845, 7.232], [4.41, 8.379, 14.239], [0.118, 8.638, 13.304], [8.305, 6.638, 10.237], [0.392, 7.518, 10.126], [1.428, 5.903, 12.025], [7.866, 5.01, 7.52], [4.957, 4.532, 6.594], [5.914, 10.472, 7.992], [8.219, 0.034, 9.29], [1.022, 4.642, 8.483], [4.654, 8.32, 7.53], [2.281, 6.708, 15.09], [6.542, 8.677, 10.13], [7.579, 8.41, 7.821], [7.849, 2.363, 8.26], [1.865, 2.623, 16.695], [9.134, 9.117, 5.749], [1.296, 3.444, 11.663], [1.551, 3.405, 7.571], [7.435, 4.276, 9.875], [1.189, 8.236, 8.974], [0.815, 9.217, 16.149], [3.857, 7.07, 15.106], [6.075, 6.483, 11.729], [7.139, 3.821, 8.34], [3.541, 7.51, 11.694], [9.204, 5.132, 5.378], [2.168, 4.761, 11.151], [6.347, 9.361, 5.715], [3.873, 10.435, 6.118], [2.192, 4.892, 9.547], [7.221, 7.518, 11.079], [7.524, 7.031, 5.634], [3.786, 4.85, 11.527], [1.032, 1.536, 9.948], [2.306, 0.413, 6.26], [3.595, 1.114, 10.16], [7.704, 5.474, 5.972], [7.001, 9.549, 8.816], [0.225, 5.644, 5.765], [2.143, 3.384, 6.03], [7.676, 8.526, 6.196], [5.615, 3.677, 7.811], [6.231, 4.824, 5.565], [2.024, 1.841, 5.526], [4.811, 6.46, 9.611], [4.794, 5.786, 14.846], [0.423, 7.21, 5.309], [0.58, 5.734, 7.359], [1.295, 9.807, 5.594], [1.266, 4.502, 5.2], [0.193, 8.676, 6.034], [4.528, 6.37, 11.217], [8.8, 5.088, 10.338], [8.025, 1.592, 9.747], [10.136, 4.616, 9.46], [1.951, 10.3, 16.385], [2.999, 10.289, 15.164], [4.417, 9.996, 14.362], [9.134, 6.884, 21.965], [8.608, 10.307, 17.897], [7.385, 9.636, 23.738], [5.637, 8.347, 23.359], [2.32, 5.824, 18.04], [2.139, 4.364, 21.775], [0.419, 8.393, 19.075], [3.888, 1.954, 23.797], [6.093, 3.023, 13.454], [7.368, 3.058, 19.936], [3.494, 2.473, 16.368], [9.141, 3.105, 23.363], [0.386, 0.52, 22.264], [5.642, 4.355, 21.778], [0.39, 1.954, 23.792], [4.041, 3.051, 19.799], [9.211, 2.746, 18.286], [7.377, 8.349, 19.464], [9.135, 8.348, 23.357], [9.122, 9.389, 19.613], [3.882, 9.638, 23.733], [7.386, 7.196, 23.785], [7.385, 5.552, 20.137], [3.824, 0.356, 20.096], [5.775, 0.166, 18.12], [0.846, 3.784, 16.202], [7.386, 5.764, 22.258], [8.746, 7.878, 14.089], [7.446, 0.32, 20.169], [3.999, 5.572, 20.145], [5.751, 9.424, 19.711], [1.985, 2.549, 18.321], [4.013, 1.636, 18.456], [3.884, 7.198, 23.784], [3.886, 4.393, 23.73], [1.981, 9.599, 19.689], [7.476, 1.615, 18.543], [0.382, 9.639, 23.729], [3.885, 5.767, 22.258], [8.984, 3.575, 16.418], [9.257, 2.177, 10.693], [7.39, 1.952, 23.8], [3.887, 0.52, 22.271], [0.388, 4.394, 23.726], [4.027, 6.689, 18.397], [5.64, 9.606, 21.78], [2.137, 6.886, 21.961], [5.641, 3.102, 23.365], [2.139, 1.634, 21.976], [3.945, 8.38, 19.466], [5.636, 6.88, 21.968], [9.285, 3.571, 14.394], [2.134, 9.61, 21.775], [9.139, 4.359, 21.775], [2.139, 3.106, 23.361], [5.64, 1.631, 21.983], [7.433, 10.077, 16.178], [7.136, 4.167, 15.757], [9.137, 1.634, 21.979], [7.388, 0.517, 22.272], [0.272, 5.229, 20.056], [0.38, 0.208, 20.136], [2.616, 10.395, 17.857], [2.135, 8.35, 23.354], [7.563, 8.1, 15.928], [5.727, 4.248, 19.64], [0.386, 5.769, 22.253], [7.391, 4.392, 23.733], [9.13, 9.609, 21.778], [8.968, 4.463, 19.574], [7.653, 4.332, 13.469], [0.387, 7.198, 23.78], [7.536, 6.174, 14.11], [4.962, 1.771, 11.625], [0.774, 4.908, 13.98], [10.003, 6.494, 14.966], [4.388, 7.552, 16.624], [5.702, 2.528, 15.532], [5.641, 0.143, 15.306], [7.662, 1.722, 16.365], [8.679, 10.01, 14.659], [9.066, 5.227, 17.591], [0.363, 1.26, 12.606], [7.945, 8.212, 12.336], [2.187, 4.309, 19.621], [5.75, 2.701, 17.968], [6.46, 6.21, 16.056], [8.932, 4.748, 11.94], [1.517, 8.045, 11.775], [0.528, 6.924, 16.972], [0.139, 0.003, 14.196], [5.613, 5.52, 18.025]]}, "structure_after_r2SCAN": {"cell_angstrom": [10.5, 10.5, 29.0], "elements": "O O Si O Si O O O O O Si Si O O O O O O O Si O O Si O O O O O Si O O O O Si O Si O Si O O Si O O O Si O O O Si O Si Si Si Si Si O O O O O O O O O Si Si Si Si O Si O Si O O O Hf O O O O O O O Hf Hf O O O O O Hf Hf O O O O O O Hf Hf O O Hf O Hf O O Hf Hf O Hf Hf O O Hf O Hf O O Hf O O O O O O Hf O Hf O O Hf O O O Hf O Hf Hf O O Hf Hf O O Lu Pm O O Lu O O O O O O Lu O Lu O Lu Pm Lu O", "tags": "11101100100001111100010011001010101110101001101101000000001100000111111121221212111222211121221111211111122112211222122221212222112211121122211211111111111111111111", "positions_angstrom": [[4.286, 0.429, 12.952], [6.66, 1.681, 10.614], [2.22, 0.618, 9.445], [2.556, 7.418, 8.67], [0.271, 2.102, 11.212], [0.991, 1.244, 16.012], [2.048, 0.667, 7.843], [3.734, 3.728, 5.91], [1.801, 9.556, 9.854], [0.396, 8.59, 7.626], [4.088, 7.032, 8.32], [5.14, 9.681, 6.791], [4.251, 5.845, 7.232], [4.189, 8.438, 14.109], [0.037, 8.618, 13.254], [8.291, 6.663, 10.165], [0.401, 7.506, 10.128], [1.44, 5.881, 12.028], [7.866, 5.01, 7.52], [4.957, 4.532, 6.594], [5.914, 10.472, 7.992], [8.206, 0.028, 9.324], [1.022, 4.642, 8.483], [4.654, 8.32, 7.53], [2.116, 6.696, 14.968], [6.484, 8.662, 10.097], [7.579, 8.41, 7.821], [7.849, 2.363, 8.26], [1.747, 2.651, 16.523], [9.134, 9.117, 5.749], [1.258, 3.436, 11.666], [1.551, 3.405, 7.571], [7.442, 4.287, 9.878], [1.189, 8.236, 8.974], [0.718, 9.181, 16.106], [3.685, 7.093, 14.953], [6.095, 6.398, 11.68], [7.139, 3.821, 8.34], [3.552, 7.443, 11.664], [9.204, 5.132, 5.378], [2.166, 4.734, 11.16], [6.347, 9.361, 5.715], [3.873, 10.435, 6.118], [2.183, 4.885, 9.56], [7.185, 7.5, 11.017], [7.524, 7.031, 5.634], [3.797, 4.779, 11.502], [0.986, 1.541, 9.912], [2.306, 0.413, 6.26], [3.55, 1.155, 10.126], [7.704, 5.474, 5.972], [7.001, 9.549, 8.816], [0.225, 5.644, 5.765], [2.143, 3.384, 6.03], [7.676, 8.526, 6.196], [5.615, 3.677, 7.811], [6.231, 4.824, 5.565], [2.024, 1.841, 5.526], [4.816, 6.42, 9.593], [4.665, 5.851, 14.656], [0.423, 7.21, 5.309], [0.58, 5.734, 7.359], [1.295, 9.807, 5.594], [1.266, 4.502, 5.2], [0.193, 8.676, 6.034], [4.533, 6.303, 11.189], [8.807, 5.124, 10.302], [8.005, 1.594, 9.744], [10.133, 4.61, 9.451], [1.812, 10.313, 16.304], [2.825, 10.339, 15.057], [4.251, 10.05, 14.27], [9.014, 6.899, 21.827], [8.487, 10.351, 17.769], [7.264, 9.651, 23.6], [5.517, 8.362, 23.22], [2.179, 5.871, 17.912], [2.018, 4.379, 21.637], [0.296, 8.402, 18.91], [3.768, 1.969, 23.659], [5.978, 3.069, 13.348], [7.243, 3.091, 19.802], [3.367, 2.483, 16.195], [9.02, 3.12, 23.225], [0.266, 0.535, 22.126], [5.522, 4.37, 21.64], [0.27, 1.969, 23.654], [3.905, 3.069, 19.687], [9.074, 2.795, 18.144], [7.26, 8.386, 19.317], [9.015, 8.363, 23.219], [9.008, 9.411, 19.46], [3.761, 9.653, 23.594], [7.265, 7.211, 23.647], [7.264, 5.578, 19.993], [3.713, 0.378, 19.97], [5.657, 0.2, 17.994], [0.76, 3.809, 15.969], [7.266, 5.78, 22.12], [8.652, 7.912, 14.029], [7.327, 0.353, 20.038], [3.876, 5.596, 20.005], [5.633, 9.453, 19.574], [1.872, 2.613, 18.151], [3.886, 1.663, 18.337], [3.763, 7.213, 23.646], [3.766, 4.408, 23.592], [1.856, 9.589, 19.554], [7.353, 1.65, 18.409], [0.262, 9.654, 23.591], [3.764, 5.782, 22.12], [8.848, 3.634, 16.277], [9.22, 2.199, 10.699], [7.27, 1.967, 23.661], [3.767, 0.535, 22.132], [0.268, 4.41, 23.588], [3.898, 6.71, 18.256], [5.52, 9.621, 21.642], [2.017, 6.901, 21.822], [5.52, 3.117, 23.227], [2.019, 1.649, 21.838], [3.838, 8.399, 19.32], [5.516, 6.895, 21.83], [9.13, 3.601, 14.265], [2.014, 9.625, 21.636], [9.018, 4.374, 21.637], [2.019, 3.121, 23.223], [5.519, 1.646, 21.845], [7.303, 10.118, 16.058], [6.997, 4.212, 15.65], [9.017, 1.649, 21.841], [7.268, 0.532, 22.133], [0.151, 5.257, 19.946], [0.269, 0.217, 20.001], [2.507, 10.427, 17.756], [2.015, 8.365, 23.216], [7.402, 8.147, 15.831], [5.597, 4.267, 19.494], [0.265, 5.784, 22.115], [7.271, 4.407, 23.595], [9.01, 9.624, 21.64], [8.854, 4.506, 19.424], [7.525, 4.399, 13.329], [0.266, 7.214, 23.642], [7.446, 6.205, 14.034], [4.9, 1.875, 11.567], [0.525, 4.948, 13.84], [9.864, 6.5, 14.908], [4.212, 7.565, 16.477], [5.573, 2.557, 15.408], [5.489, 0.151, 15.212], [7.53, 1.764, 16.233], [8.584, 10.032, 14.574], [9.03, 5.282, 17.463], [0.351, 1.243, 12.553], [7.874, 8.222, 12.276], [2.059, 4.348, 19.472], [5.61, 2.735, 17.844], [6.305, 6.257, 15.914], [8.959, 4.844, 11.922], [1.531, 8.025, 11.782], [0.463, 6.934, 16.816], [0.063, -0.012, 14.112], [5.478, 5.542, 17.885]]}, "notes_on_the_results": {"known_limit": "Where our DFT code holds a lanthanide's 4f shell in the core, it uses pslibrary's PAW files with an added f projector. That projector was set by agreement with VASP, so a repeat in VASP isn't wholly independent. "}, "run_times": ["melt and quench of 2 cells with the learned potential PET-MAD, 64 runs (164 atoms): 2,552 to 5,030 s each on 4 vCPUs (AMD EPYC, Intel Xeon).", "r²SCAN relaxation in our DFT code, 128 runs (164 atoms): 147 to 1,136 s each on 16 vCPUs (AMD EPYC, Intel Xeon).", "HSE06 single point in our DFT code, 4 runs (164 atoms): 464 to 1,301 s each on 16 vCPUs (AMD EPYC, Intel Xeon)."]}